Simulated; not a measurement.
{"formula": "Hf3PtAu2Zn3", "space_group": "P-62m", "property": "Bader charges", "method": {"name": "r²SCAN, with Bader's analysis of the density", "program": "our DFT code", "known_error": "In our tests on over 100 crystals, our DFT code's and VASP's mean charges of an element differed by 0.01 e in the median, and by about 0.3 e at most, in perchlorates, where our DFT code's match a calculation with all the electrons."}, "notes": ["A Bader charge is not an oxidation state: in a salt it's usually smaller, and in an alloy it also counts how the atoms share the space.", "Our own script averages the atoms' charges, and gives any maximum of the density on a bond between two like atoms of a non-metal or metalloid to those atoms.", "Electrons between the atoms, as in an electride, count as an atom's unless the density has a maximum there.", "The values leave out spin–orbit coupling."], "structure": {"cell": {"a": 7.099, "c": 3.63}, "sites": [["Hf", "3f", 0.3918, 0, 0], ["Pt", "1a", 0, 0, 0], ["Au", "2d", "1/3", "2/3", 0.5], ["Zn", "3g", 0.7379, 0, 0.5]], "relaxed_in": "r²SCAN", "starting_structure": "a calculated one from the Open Quantum Materials Database"}, "values": {"mean_charges_e": {"Hf": 1.8, "Pt": -1.65, "Au": -1.97, "Zn": 0.06}, "mean_basin_volumes_Å3": {"Hf": 14.1, "Pt": 23.0, "Au": 25.3, "Zn": 14.2}}, "ground_state": {"method": "r²SCAN", "program": "our DFT code", "energy_above_hull_meV_per_atom": 40, "magnetic_order": "none"}, "run_times": {"this_property": ["Our DFT code, r²SCAN single point with Bader charges (9 atoms, 686 k-points): 48 s on 4 vCPUs (AMD EPYC)."]}}